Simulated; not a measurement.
{"formula": "Pb4ZrTi3O12", "space_group": "I4mm", "property": "a calculation that gave no result", "of": {"calculation": "a search for hops in a learned potential", "settings": {"ion": "O", "by": "interstitial"}}, "method": {"name": "a search for hops in a learned potential, for the crystal as relaxed in r²SCAN", "program": "UPET 0.3.1, and the DFT code"}, "notes": ["The remaining notes are on the crystal's structure and ground state.", "The gap in r²SCAN is typically 20 to 30% too narrow, by our tests."], "structure": {"cell": {"a": 7.869, "c": 8.669}, "sites": [["Pb", "8c", 0.241, 0.241, 0], ["Zr", "2a", 0, 0, 0.2853], ["Ti", "2a", 0, 0, 0.7703], ["Ti", "4b", 0, 0.5, 0.2744], ["O", "2a", 0, 0, 0.0594], ["O", "2a", 0, 0, 0.5675], ["O", "4b", 0, 0.5, 0.0734], ["O", "8d", 0.2482, 0, 0.8185], ["O", "8d", 0.2601, 0, 0.3261]], "relaxed_in": "r²SCAN", "starting_structure": "an ordered model of a disordered alloy, made by putting other elements into a structure from the Materials Project or the Crystallography Open Database and relaxing it with the learned potential PET-OMat"}, "ground_state": {"method": "r²SCAN", "program": "dft", "energy_above_hull_meV_per_atom": 17, "magnetic_order": "none"}, "notes_on_the_results": {"notes": ["No barrier is given for interstitial O, since the search in the learned potential failed to reach the saddle of a hop that may decide the barrier, and a second search, in PET-OMat, gave no sound path either. So DFT had no sound path to calculate. The search ran in the learned potential PET-MAD, in a supercell of 80 atoms that repeats every 11.1 Å, with the crystal's lattice held. The interstitial and its saddles were then relaxed again in a cell of 320 atoms (15.7 Å), whose energies are given. The potential has no notion of charge. The interstitial can rest in several forms. Form A is at (0.00, 0.11, 0.60), with 1 Ti at 1.88 Å and 1 O at 1.45 Å. Form B, which is 0.01 eV higher, is at (0.00, 0.41, 0.10), with 1 Ti at 1.93 Å and 1 O at 1.43 Å. Form C, which is 0.05 eV higher, is at (0.00, 0.39, 0.61), with 1 Ti at 1.88 Å and 1 O at 1.44 Å. Form D, which is 0.06 eV higher, is at (0.00, 0.87, 0.11), with 1 Zr at 2.04 Å and 1 O at 1.45 Å. Energies are counted from the interstitial's lowest form. The interstitial's lowest hops are one from form A to form A, in which 2 atoms move together, by 0.96 and 0.96 Å, with its saddle at 0.01 eV; one from form D to form D, in which 2 atoms move together, by 1.08 and 1.08 Å, at 0.08 eV; another from form A to form A, in which 2 atoms move together, by 0.96 and 0.96 Å, at 0.37 eV; one from form B to form C, of 0.93 Å in the ac plane, at 0.45 eV; another from form D to form D, in which 2 atoms move together, by 1.08 and 1.08 Å, at 0.46 eV in the smaller cell. A saddle that is given only for the smaller cell couldn't be followed into the larger. Of 40 candidate hops, 11 were followed to a saddle. As the potential relaxes them, without DFT, the hops that it followed to a saddle cross the crystal in the ab plane at 0.83 eV, which fails a check and may be far off. That figure doesn't count as a value. Halfway along, and roughly relaxed by the potential in the smaller cell, one hop whose saddle wasn't reached lies at 0.17 eV. The search broke down there, so that is no result. Its band had its highest image at 19.56 eV when given up, which is no result either. The search was then repeated with PET-OMat as the potential. As the potential relaxes them, without DFT, the hops that it followed to a saddle cross the crystal along c at 0.43 eV, which fails a check and may be far off. That figure doesn't count as a value. Halfway along, and roughly relaxed by the potential in the smaller cell, 2 hops whose saddles weren't reached lie at 0.09 eV and 0.20 eV. The search broke down there, so that is no result. One of their bands had its highest image at 1.15 eV when given up, which is no result either. Every barrier, place, length and energy here, but the perfect crystal's, comes from structures that the learned potential relaxed and DFT didn't. Fixed settings of the search for hops, unless a run says otherwise: BFGS relaxes the defect's forms to 0.015 eV/Å or for 150 steps, whichever comes first. A band starts with 5 to 9 images between its ends, and has springs of 1 eV/Å² and the improved tangent. FIRE moves it to 0.3 eV/Å or for 25 steps, and then, with its top image climbing and looser limits for the others, to 0.04 eV/Å or for 80 steps. A band that passes a resting place is split there. A top image that hasn't settled is then moved on its own, by BFGS. A hop is given up if its ends relax to other places, if over 0.12 eV/Å is left on its top image, or if an atom jumps over 2.2 Å between images. In a larger cell BFGS relaxes each form and saddle to 0.01 eV/Å or for 110 steps, with a saddle kept from moving along its band. Any band still running 120 minutes into the search is stopped, and so is any relaxation at 180 minutes. Within one search, any second potential only recalculates the energies, with no atom moved, and its figures aren't given here."]}, "run_times": {"this_calculation": ["The learned potential PET-MAD, relaxations and nudged elastic bands for an interstitial's hops (81 atoms, at least 11 paths, minima and saddles relaxed again with 321 atoms): 2.2 h on 16 vCPUs (AMD EPYC).", "The learned potential PET-OMat, relaxations and nudged elastic bands for an interstitial's hops (81 atoms, at least 18 paths, minima and saddles relaxed again with 321 atoms): 1.8 h on 16 vCPUs (AMD EPYC).", "Together these used 63 vCPU-hours."]}}